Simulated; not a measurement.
{"series": "Core levels after adsorption of water and the alcohols, ROH, on amorphous Ta₂O₅ with 4.7 OH per nm²", "what_changes": "the group R", "about": "These values are gathered from the members' own records, and the series may have further members that aren't given here. A pair of members is compared in the methods that have both. The methods disagree on it if two put it in opposite orders, each by more than any stated margin, and it's otherwise too close to tell if one is within that margin. Signs are counted likewise. A percentage is null where the mean size is within the margin. Agreement between methods doesn't show that they're right.", "quantities": [{"quantity": "O 1s binding energy from the clean face's vacuum level, in eV", "methods_and_checks": ["Plane-wave PAW DFT in VASP 6.6.1, as the difference of total energies with and without a core hole, corrected on a surface for the hole's periodic images. Each functional takes the same structure, which r²SCAN+rVV10 in our DFT code relaxed, mostly from a learned potential's proposal. Each element's binding energies are tied to one measured line, so the functionals' agreement on their size shows little, and it's their changes between members that test them. The runs have a frozen core, and on our test molecules r²SCAN's 2p shifts of Al, Si, P and S were on average 6 to 7% larger than all-electron PySCF's, by up to 0.6 eV, and some metals' were off by as large a share or more. A small shift whose initial- and final-state parts nearly cancel can be off by a larger one. A member with unlike atoms of an element gives the sort that its note names. Unless the quantity names an element, that atom can be of another element from one member to the next, as the one that binds comes first. Outside metals each face has its own zero, its vacuum level, so a change of binding energy between faces includes that of their potentials, and spectra wouldn't show it as it stands. Members can differ in their site and coverage, and their own records have the known errors."], "members": [{"member": "MeOH", "note": "1s of O in MeOH, bonded to H and C, and to Ta of the surface; its sort is unchecked against measurements", "r²SCAN": 538.8, "HSE06": 538.84, "PBEsol": 538.79}, {"member": "EtOH", "note": "1s of O in EtOH, bonded to H and C, and to Ta of the surface; its sort is unchecked against measurements", "r²SCAN": 538.19, "HSE06": 538.23, "PBEsol": 538.19}], "agreement": {"margin": 0.1, "all methods": {"on_each_member's_sign": {"agree": 2, "disagree": 0}, "on_each_pair's_order": {"agree": 1, "disagree": 0}}, "HSE06 against r²SCAN": {"on_each_member's_sign": {"agree": 2, "disagree": 0}, "on_each_pair's_order": {"agree": 1, "disagree": 0}, "mean_difference": 0.04, "mean_absolute_difference_as_percent_of_the_mean_size": 0.0, "mean_absolute_difference_in_changes_between_members_as_percent_of_their_mean_size": 0.0}, "PBEsol against r²SCAN": {"on_each_member's_sign": {"agree": 2, "disagree": 0}, "on_each_pair's_order": {"agree": 1, "disagree": 0}, "mean_difference": -0.005, "mean_absolute_difference_as_percent_of_the_mean_size": 0.0, "mean_absolute_difference_in_changes_between_members_as_percent_of_their_mean_size": 1.6}}}, {"quantity": "shift of the named atom's line from the free molecule's, in eV", "methods_and_checks": ["Plane-wave PAW DFT in VASP 6.6.1, as the difference of total energies with and without a core hole, corrected on a surface for the hole's periodic images. Each functional takes the same structure, which r²SCAN+rVV10 in our DFT code relaxed, mostly from a learned potential's proposal. Each element's binding energies are tied to one measured line, so the functionals' agreement on their size shows little, and it's their changes between members that test them. The runs have a frozen core, and on our test molecules r²SCAN's 2p shifts of Al, Si, P and S were on average 6 to 7% larger than all-electron PySCF's, by up to 0.6 eV, and some metals' were off by as large a share or more. A small shift whose initial- and final-state parts nearly cancel can be off by a larger one. A member with unlike atoms of an element gives the sort that its note names. Unless the quantity names an element, that atom can be of another element from one member to the next, as the one that binds comes first. Outside metals each face has its own zero, its vacuum level, so a change of binding energy between faces includes that of their potentials, and spectra wouldn't show it as it stands. Members can differ in their site and coverage, and their own records have the known errors."], "members": [{"member": "MeOH", "note": "1s of O in MeOH, bonded to H and C, and to Ta of the surface; counted from free MeOH's O bonded to H and C; its sort is unchecked against measurements", "r²SCAN": -0.3, "HSE06": -0.26, "PBEsol": -0.39}, {"member": "EtOH", "note": "1s of O in EtOH, bonded to H and C, and to Ta of the surface; counted from free EtOH's O bonded to H and C; its sort is unchecked against measurements", "r²SCAN": -0.57, "HSE06": -0.53, "PBEsol": -0.65}], "agreement": {"margin": 0.1, "all methods": {"on_each_member's_sign": {"agree": 2, "disagree": 0}, "on_each_pair's_order": {"agree": 1, "disagree": 0}}, "HSE06 against r²SCAN": {"on_each_member's_sign": {"agree": 2, "disagree": 0}, "on_each_pair's_order": {"agree": 1, "disagree": 0}, "mean_difference": 0.04, "mean_absolute_difference_as_percent_of_the_mean_size": 9.2, "mean_absolute_difference_in_changes_between_members_as_percent_of_their_mean_size": 0.0}, "PBEsol against r²SCAN": {"on_each_member's_sign": {"agree": 2, "disagree": 0}, "on_each_pair's_order": {"agree": 1, "disagree": 0}, "mean_difference": -0.085, "mean_absolute_difference_as_percent_of_the_mean_size": 19.5, "mean_absolute_difference_in_changes_between_members_as_percent_of_their_mean_size": 3.7}}}, {"quantity": "C 1s binding energy from the clean face's vacuum level, in eV", "methods_and_checks": ["Plane-wave PAW DFT in VASP 6.6.1, as the difference of total energies with and without a core hole, corrected on a surface for the hole's periodic images. Each functional takes the same structure, which r²SCAN+rVV10 in our DFT code relaxed, mostly from a learned potential's proposal. Each element's binding energies are tied to one measured line, so the functionals' agreement on their size shows little, and it's their changes between members that test them. The runs have a frozen core, and on our test molecules r²SCAN's 2p shifts of Al, Si, P and S were on average 6 to 7% larger than all-electron PySCF's, by up to 0.6 eV, and some metals' were off by as large a share or more. A small shift whose initial- and final-state parts nearly cancel can be off by a larger one. A member with unlike atoms of an element gives the sort that its note names. Unless the quantity names an element, that atom can be of another element from one member to the next, as the one that binds comes first. Outside metals each face has its own zero, its vacuum level, so a change of binding energy between faces includes that of their potentials, and spectra wouldn't show it as it stands. Members can differ in their site and coverage, and their own records have the known errors."], "members": [{"member": "MeOH", "note": "1s of C in MeOH, bonded to 3 H and O; its sort is unchecked against measurements", "r²SCAN": 291.62, "HSE06": 291.68, "PBEsol": 291.5}, {"member": "EtOH", "note": "1s of C in EtOH, bonded to 2 H, O and C; its sort is unchecked against measurements", "r²SCAN": 291.11, "HSE06": 291.2, "PBEsol": 291.04}], "agreement": {"margin": 0.1, "all methods": {"on_each_member's_sign": {"agree": 2, "disagree": 0}, "on_each_pair's_order": {"agree": 1, "disagree": 0}}, "HSE06 against r²SCAN": {"on_each_member's_sign": {"agree": 2, "disagree": 0}, "on_each_pair's_order": {"agree": 1, "disagree": 0}, "mean_difference": 0.075, "mean_absolute_difference_as_percent_of_the_mean_size": 0.0, "mean_absolute_difference_in_changes_between_members_as_percent_of_their_mean_size": 5.9}, "PBEsol against r²SCAN": {"on_each_member's_sign": {"agree": 2, "disagree": 0}, "on_each_pair's_order": {"agree": 1, "disagree": 0}, "mean_difference": -0.095, "mean_absolute_difference_as_percent_of_the_mean_size": 0.0, "mean_absolute_difference_in_changes_between_members_as_percent_of_their_mean_size": 9.8}}}, {"quantity": "shift from the substrate's own line, of a surface atom that the species has changed, in eV", "methods_and_checks": ["Plane-wave PAW DFT in VASP 6.6.1, as the difference of total energies with and without a core hole, corrected on a surface for the hole's periodic images. Each functional takes the same structure, which r²SCAN+rVV10 in our DFT code relaxed, mostly from a learned potential's proposal. Each element's binding energies are tied to one measured line, so the functionals' agreement on their size shows little, and it's their changes between members that test them. The runs have a frozen core, and on our test molecules r²SCAN's 2p shifts of Al, Si, P and S were on average 6 to 7% larger than all-electron PySCF's, by up to 0.6 eV, and some metals' were off by as large a share or more. A small shift whose initial- and final-state parts nearly cancel can be off by a larger one. A member with unlike atoms of an element gives the sort that its note names. Unless the quantity names an element, that atom can be of another element from one member to the next, as the one that binds comes first. Outside metals each face has its own zero, its vacuum level, so a change of binding energy between faces includes that of their potentials, and spectra wouldn't show it as it stands. Members can differ in their site and coverage, and their own records have the known errors."], "members": [{"member": "MeOH", "note": "4f7/2 of surface Ta bonded to 5 O, and to O of the species; its sort is unchecked against measurements", "r²SCAN": -0.21, "HSE06": -0.24, "PBEsol": -0.2}, {"member": "EtOH", "note": "4f7/2 of surface Ta bonded to 5 O, and to O of the species; its sort is unchecked against measurements", "r²SCAN": -0.21, "HSE06": -0.23, "PBEsol": -0.2}], "agreement": {"margin": 0.1, "all methods": {"on_each_member's_sign": {"agree": 2, "disagree": 0}, "on_each_pair's_order": {"agree": 0, "disagree": 0, "too_close_to_tell": 1}}, "HSE06 against r²SCAN": {"on_each_member's_sign": {"agree": 2, "disagree": 0}, "on_each_pair's_order": {"agree": 0, "disagree": 0, "too_close_to_tell": 1}, "mean_difference": -0.025, "mean_absolute_difference_as_percent_of_the_mean_size": 11.9, "mean_absolute_difference_in_changes_between_members_as_percent_of_their_mean_size": null}, "PBEsol against r²SCAN": {"on_each_member's_sign": {"agree": 2, "disagree": 0}, "on_each_pair's_order": {"agree": 0, "disagree": 0, "too_close_to_tell": 1}, "mean_difference": 0.01, "mean_absolute_difference_as_percent_of_the_mean_size": 4.8, "mean_absolute_difference_in_changes_between_members_as_percent_of_their_mean_size": null}}}]}